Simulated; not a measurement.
{"formula": "Ti4Au3Al2", "space_group": "C2/m", "property": "relaxed structure and formation energy", "method": {"name": "r²SCAN", "program": "our DFT code", "known_error": "On alloys and other crystals with few anions or none in our tests, it missed measured formation enthalpies by 0.05 eV per atom and volumes by 1.5% on average. Its competing phases and elements may have used any of our builds. Put on one zero, their energies agreed within 0.13 meV per atom in nine of ten, but about one magnetic run in fifty ended in another state."}, "notes": ["A learned potential took the relaxation's first steps, and DFT finished it. No distortion of lower symmetry was looked for, except any that an order of spins or orbitals brings, so the crystal may be unstable against one.", "The values with spin–orbit coupling rest on a further run, with no atom moved and the spins started along c. All the others leave it out. In our tests on six compounds, our DFT code and VASP differed by 0.01 eV per atom on average in the coupling's effect on the formation energy.", "The hull is built from a list of measured and predicted phases of these elements, in the same method. Most of those were relaxed by a learned potential and then loosely by DFT, which in a few left the potential's cell as it was.", "In our tests the cohesive energies of 22 transition metals missed by 0.4 eV per atom on average, and a compound carries its elements' errors in proportion.", "The states at the Fermi level are averaged over about 0.1 eV.", "A label such as Ti1 counts that element's sites, in the structure's order.", "The formation energy is relative to ω-Ti (lower in r²SCAN than its usual form), fcc Au and fcc Al.", "Our list of phases has no other structure of this formula, so none was compared.", "r²SCAN can give a metal moments that are too large, or that the real one lacks, and can choose the wrong order."], "structure": {"cell": {"a": 9.96, "b": 4.404, "c": 6.99, "beta": 103.53}, "sites": [["Ti", "4i", 0.1117, 0, 0.6682], ["Ti", "4i", 0.3339, 0, 0.9983], ["Au", "2a", 0, 0, 0], ["Au", "4i", 0.4132, 0, 0.6266], ["Al", "4i", 0.2054, 0, 0.3022]], "relaxed_in": "r²SCAN", "before_relaxation": {"source": "a calculated one from the Alexandria database", "space_group": "C2/m", "cell": {"a": 10.081, "b": 4.418, "c": 6.989, "beta": 104.15}, "sites": [["Ti", "4i", 0.1115, 0, 0.6673], ["Ti", "4i", 0.3331, 0, 0.9999], ["Au", "2a", 0, 0, 0], ["Au", "4i", 0.4158, 0, 0.6313], ["Al", "4i", 0.2078, 0, 0.3033]]}}, "values": {"formation_energy_eV_per_atom": -0.435, "energy_above_hull_meV_per_atom": 87, "cohesive_energy_eV_per_atom": 4.46, "band_gap_eV": 0.0, "states_at_fermi_level_per_eV_per_atom": 0.55, "unenhanced_sommerfeld_coefficient_mJ_per_K2_per_mol_of_atoms": 1.3, "density_g_per_cm3": 9.32, "volume_Å3_per_atom": 16.56, "magnetic_order": "antiferromagnetic", "kind_of_order_is_decided_in_this_method": true, "net_moment_μB_per_formula_unit": 0.0, "formation_energy_with_spin_orbit_eV_per_atom": -0.463, "band_gap_with_spin_orbit_eV": 0.0, "states_at_fermi_level_with_spin_orbit_per_eV_per_atom": 0.56, "dimensions_of_bonding": 3, "is_polar": false, "nearest_neighbours_Å": {"Au–Al": 2.57, "Ti–Al": 2.72, "Ti–Au": 2.75}, "neighbours": {"Ti1": "6 Au at 2.80 to 3.08 Å, 4 Ti (1 at 2.80, 1 at 2.83 and 2 at 3.16 Å) and 4 Al (2 at 2.83, 1 at 2.92 and 1 at 3.21 Å)", "Ti2": "3 Al (1 at 2.72 and 2 at 3.00 Å), 4 Au (2 at 2.75, 1 at 2.89 and 1 at 3.18 Å) and 6 Ti (3 at 2.77 to 2.80 and 3 at 3.16 to 3.30 Å)", "Au1": "2 Al at 2.57 Å and 6 Ti (4 at 2.75 and 2 at 2.80 Å)", "Au2": "3 Al (2 at 2.60 and 1 at 2.69 Å), 1 Au at 2.75 Å and 7 Ti at 2.89 to 3.18 Å", "Al": "4 Au (1 at 2.57, 2 at 2.60 and 1 at 2.69 Å) and 7 Ti at 2.72 to 3.21 Å"}, "shortest_distances_of_other_pairs_Å": {"Al–Al": 3.48}, "lowest_mixture_of_other_formulas": [{"formula": "Ti2AuAl", "space_group": "P4/mmm", "share_of_atoms": 0.444, "formation_energy_eV_per_atom": -0.519, "structure_is_from": "OQMD"}, {"formula": "TiAuAl", "space_group": "P6_3/mmc", "share_of_atoms": 0.333, "formation_energy_eV_per_atom": -0.555, "structure_is_from": "the Materials Project"}, {"formula": "TiAu", "space_group": "Pmma", "share_of_atoms": 0.222, "formation_energy_eV_per_atom": -0.478, "structure_is_from": "the Materials Project"}], "energy_above_that_mixture_meV_per_atom": 87}, "run_times": {"relaxation_and_ground_state": ["The learned potential PET-MAD, first guess at the structure, which DFT may not use (9 atoms): 15 s on 4 vCPUs (AMD EPYC).", "Our DFT code, r²SCAN single point, 2 runs (9 atoms): 15 s (300 k-points, light settings) and 28 s (72 k-points, spin-polarised) on 4 vCPUs (Intel Xeon).", "Our DFT code, r²SCAN single point, 25 runs (spin-polarised): from 14 s (9 atoms, 300 k-points, light settings) to 1.9 min (18 atoms, 192 k-points, light settings) on 16 vCPUs, summing to 20 min.", "Our DFT code, r²SCAN relaxation, 2 runs (spin-polarised, 6 steps): 32 s (9 atoms, 288 k-points) and 53 s (18 atoms, 140 k-points) on 16 vCPUs (Intel Xeon).", "Our DFT code, r²SCAN single point, 6 runs (spin-polarised, light settings): from 49 s (18 atoms, 150 k-points) to 6.0 min (36 atoms, 96 k-points) on 16 vCPUs (Intel Xeon), summing to 14 min.", "Our DFT code, r²SCAN single point with band energies (18 atoms, 360 k-points, bands at 234 k-points, spin-polarised): 2.6 min on 16 vCPUs (Intel Xeon).", "Our DFT code, r²SCAN single point with density of states (18 atoms, 72 k-points, 576-point k-mesh for the density of states, spin-polarised): 43 s on 16 vCPUs (Intel Xeon).", "Our DFT code, r²SCAN+SOC single point with density of states (18 atoms, 72 k-points, 576-point k-mesh for the density of states): 3.0 min on 16 vCPUs (Intel Xeon).", "Together these used 11 vCPU-hours."]}}